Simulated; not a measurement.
{"formula": "Zr6Pd7Ga16", "space_group": "Fm-3m", "property": "Raman spectrum", "method": {"name": "harmonic modes at Γ, from force constants by perturbation theory in r²SCAN", "program": "The DFT code, with our own scripts for the modes and their symmetries", "known_error": "In our tests on 8 metals, half of 23 measured Raman lines were met within 2.1%, but three were 13 to 15% off."}, "notes": ["The lines' areas aren't calculated.", "The k-points can move a metal's low modes far: in our tests a denser mesh raised one by half in one metal, and made a large imaginary one real in another."], "caution": "Some of these results are doubtful; see the notes after them.", "values": {"lines_allowed_by_symmetry": 11, "strongest_line_cm-1": null, "strongest_line_percent_of_area": null, "strongest_line_efficiency_1e-9_per_cm_per_sr": null, "total_efficiency_1e-9_per_cm_per_sr": null, "lines": [{"frequency_cm-1": 30, "symmetry": "A1g", "kinetic_energy_and_motion": "Ga 54%, Zr 46%"}, {"frequency_cm-1": 67, "symmetry": "Eg", "kinetic_energy_and_motion": "Zr 90%"}, {"frequency_cm-1": 88, "symmetry": "T2g", "kinetic_energy_and_motion": "Ga 70%, Zr 30%"}, {"frequency_cm-1": 127, "symmetry": "T2g", "kinetic_energy_and_motion": "Ga 98%"}, {"frequency_cm-1": 146, "symmetry": "T2g", "kinetic_energy_and_motion": "Ga 99%"}, {"frequency_cm-1": 149, "symmetry": "Eg", "kinetic_energy_and_motion": "Ga 90%"}, {"frequency_cm-1": 163, "symmetry": "A1g", "kinetic_energy_and_motion": "Zr 51%, Ga 49%"}, {"frequency_cm-1": 189, "symmetry": "A1g", "kinetic_energy_and_motion": "Ga 97%"}, {"frequency_cm-1": 193, "symmetry": "T2g", "kinetic_energy_and_motion": "Ga 62%, Zr 38%"}, {"frequency_cm-1": 221, "symmetry": "Eg", "kinetic_energy_and_motion": "Ga 100%"}, {"frequency_cm-1": 235, "symmetry": "T2g", "kinetic_energy_and_motion": "Ga 70%, Zr 30%"}], "optical_modes_by_where_symmetry_allows_them": {"Raman": "3A1g + 3Eg + 5T2g", "infrared": "9T1u", "neither Raman nor infrared": "3A2u + 3Eu + 3T1g + 5T2u"}}, "structure": {"cell": {"a": 12.408}, "sites": [["Zr", "24e", 0.305, 0, 0], ["Pd", "4a", 0, 0, 0], ["Pd", "24d", 0, 0.25, 0.25], ["Ga", "32f", 0.1227, 0.1227, 0.1227], ["Ga", "32f", 0.3413, 0.3413, 0.3413]], "relaxed_in": "r²SCAN", "starting_structure": "a calculated one from the Materials Project"}, "ground_state": {"method": "r²SCAN", "program": "dft", "energy_above_hull_meV_per_atom": 50, "magnetic_order": "none"}, "notes_on_the_results": {"notes": ["In r²SCAN the crystal has no gap, so any laser would be in resonance.", "Its harmonic spectrum, by frozen waves, has a mode of 44i cm⁻¹ at L, so the crystal may distort at 0 K, and all of this is for the undistorted structure."]}, "run_times": {"this_property": ["r²SCAN DFPT Γ-point phonons with their ground state (29 atoms, 6×6×6 k-mesh): 2.1 h on 16 vCPUs (Intel Xeon)."]}}